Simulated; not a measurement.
{"guest": "Ga", "face": "CoSi₂(110)", "about": "Ga in place of Co, from the face inwards. That bears on whether it gathers at the face of a growing film of CoSi2, or is buried in it. The face was cut from the crystal with a = 5.35 Å, with Co and Si outermost.", "method": "Plane-wave PAW DFT in VASP 6.6.1, with its usual datasets at 450 eV. rev-vdW-DF2 made the structures, from the proposals of the learned potential PET-MAD. RPBE, BEEF-vdW and r²SCAN+rVV10 are single points on those, with all lengths scaled to each one's own lattice. The face is an ideal one, in a small cell with no other defect, and energies are electronic unless they say otherwise. The slab is Co24Si48, 9.5 Å thick with its lowest 24 atoms held, in a cell of 0.81 nm² by 23 Å. Its k-mesh is 2×2 shifted for structures and 4×4 shifted for energies, which are extrapolated from a Gaussian smearing of 0.2 eV, and have a dipole correction. The slab's runs have no spin, and each state was tested for a magnet from one start in rev-vdW-DF2. Against rev-vdW-DF2's, lengths are +0.7% in RPBE, +0.2% in BEEF-vdW, -0.7% in r²SCAN+rVV10. The guest is counted from GaH3 less 3/2 H2, in the gas, and the atom that it replaces from ferromagnetic solid Co, which needn't be in equilibrium with this compound.", "search": "One Co atom was replaced in each of 3 of its planes. At each site, PET-MAD relaxed 32 starts up to 1.5 Å off the site, and DFT the lowest one or two that stayed within 2.4 Å of it and left the other atoms on theirs. Any structure in which whole planes of the film had slid was set aside, even if lower, since these values are for the unfaulted film. The guest may be lower between the atoms, on top of the face, or where a neighbour has filled the site, none of which is sought here, and nor is any barrier.", "known_errors": ["Our check against measurements, mostly quoted ones, had only lone atoms in pure metals, with no halogen and only two on a lattice site. It added the interstitials' zero-point energies. For the deepest H's energy against the enthalpy of solution in the bulk, in 14 cases (H), rev-vdW-DF2 was off by a mean 0.11 eV (24% of their mean size), and by 21% in the changes between them, which met our mark. The first figure is 42% in RPBE, 52% in BEEF-vdW and 23% in r²SCAN+rVV10. For the face's state against the deepest, beside the enthalpy of segregation, in 15 cases (C, S, Si and H), rev-vdW-DF2 was off by a mean 0.29 eV (23% of their mean size), and by 56% in the changes between them, which missed our mark. The first figure is 25% in RPBE, 25% in BEEF-vdW and 30% in r²SCAN+rVV10. Those on a lattice site were off by 0.70 eV (50%) and 0.75 eV (79%), against measurements that we had marked beforehand as weak.", "In random samples, the differences between a case's states and tops moved by a mean 0.01 eV (1% of their mean size) and at most 0.10 eV, in 174 cases, with two more k-points each way in rev-vdW-DF2. Lone atoms' formation energies then moved by a mean 0.01 eV (1% of their mean size) and at most 0.14 eV, in 171 cases. The Bader charges' grid wasn't tested.", "Our DFT code, a second code with its own datasets, differed on the energies between states and tops by a mean 0.02 eV (1% of their mean size) and at most 0.14 eV, in 122 cases, and in r²SCAN+rVV10 by a mean 0.02 eV (1% of their mean size) and at most 0.15 eV, in 122 cases. It didn't repeat the formation energies.", "On lattice sites, a larger slab moved those differences in rev-vdW-DF2 by a mean 0.11 eV (13% of their mean size) and at most 0.53 eV, in 18 cases, and the formation energies by a mean 0.09 eV (5% of their mean size) and at most 0.59 eV, in 20 cases.", "Between the atoms, a larger slab moved those differences in rev-vdW-DF2 by a mean 0.08 eV (4% of their mean size) and at most 0.37 eV, in 9 cases, and the formation energies by a mean 0.05 eV (4% of their mean size) and at most 0.20 eV, in 9 cases.", "With three times the starts, on the same potential, 1 of 119 states and 1 of 15 tops were new or over 0.05 eV lower."], "sites": [{"site_under_the_outermost_atoms_Å": 0.0, "the_guest_lies": "in the site", "formation_energy_eV": {"rev-vdW-DF2": -1.0, "RPBE": -0.56, "BEEF-vdW": -0.82, "r²SCAN+rVV10": -1.19, "range": "0.63 eV, 71% of their mean size", "signs": "agree"}, "energy_over_that_at_3.8_Å_eV": {"rev-vdW-DF2": -1.86, "RPBE": -1.72, "BEEF-vdW": -1.82, "r²SCAN+rVV10": -1.85, "range": "0.14 eV, 8% of their mean size", "signs": "agree"}, "in_rev-vdW-DF2": {"move_off_the_site_Å": 0.55, "height_over_the_clean_face's_outermost_atoms_Å": 0.55, "nearest_neighbours_Å": {"Si": [2.6, 2.6, 2.6, 2.6, 2.75, 2.75]}, "bader_charge_e": 0.05, "largest_move_of_a_film_atom_Å": 0.29, "it_and_its_neighbours_Å": "Ga 0.00 0.00 0.55; Si 0.83 -2.42 0.09; Si -2.56 -0.02 0.09; Si -0.83 2.42 0.09; Si 2.56 0.02 0.09; Si 0.75 1.06 -1.87; Si -0.75 -1.06 -1.87"}}, {"site_under_the_outermost_atoms_Å": 1.9, "the_guest_lies": "in the site", "formation_energy_eV": {"rev-vdW-DF2": 0.66, "RPBE": 1.06, "BEEF-vdW": 0.87, "r²SCAN+rVV10": 0.52, "range": "0.54 eV, 69% of their mean size", "signs": "agree"}, "energy_over_that_at_3.8_Å_eV": {"rev-vdW-DF2": -0.2, "RPBE": -0.1, "BEEF-vdW": -0.13, "r²SCAN+rVV10": -0.15, "range": "0.10 eV, 69% of their mean size", "signs": "agree"}, "in_rev-vdW-DF2": {"move_off_the_site_Å": 0.16, "height_over_the_clean_face's_outermost_atoms_Å": -1.77, "nearest_neighbours_Å": {"Si": [2.51, 2.51, 2.51, 2.51, 2.53, 2.53, 2.53, 2.53]}, "bader_charge_e": -0.32, "largest_move_of_a_film_atom_Å": 0.41, "it_and_its_neighbours_Å": "Ga 0.00 0.00 -1.77; Si 2.51 0.01 -1.80; Si -2.51 -0.01 -1.80; Si -0.83 2.37 -1.80; Si 0.83 -2.37 -1.80; Si 0.79 1.11 0.36; Si -0.79 -1.11 0.36; Si -0.80 -1.13 -3.88; Si 0.80 1.14 -3.88"}}, {"site_under_the_outermost_atoms_Å": 3.8, "the_guest_lies": "in the site", "formation_energy_eV": {"rev-vdW-DF2": 0.86, "RPBE": 1.16, "BEEF-vdW": 1.0, "r²SCAN+rVV10": 0.67, "range": "0.49 eV, 53% of their mean size", "signs": "agree"}, "in_rev-vdW-DF2": {"move_off_the_site_Å": 0.15, "height_over_the_clean_face's_outermost_atoms_Å": -3.64, "nearest_neighbours_Å": {"Si": [2.51, 2.51, 2.51, 2.51, 2.54, 2.54, 2.55, 2.55]}, "bader_charge_e": -0.3, "largest_move_of_a_film_atom_Å": 0.35, "it_and_its_neighbours_Å": "Ga 0.00 0.00 -3.64; Si 0.84 -2.36 -3.78; Si -0.83 2.36 -3.78; Si 2.51 0.00 -3.78; Si -2.51 0.00 -3.78; Si -0.81 -1.14 -1.53; Si 0.81 1.15 -1.53; Si -0.81 -1.15 -5.77; Si 0.81 1.15 -5.77"}}], "doubts": ["Some of these results are doubtful; see the notes after them."], "notes_on_the_results": {"doubts": ["The state at 1.9 Å isn't the lowest that was found. A structure with one of the film's atoms moved by over 1.5 Å lies 0.25 eV lower, in rev-vdW-DF2 on the structures' mesh, and such structures weren't sought for themselves."]}, "run_times": ["rev-vdW-DF2 single points on a crystal at several volumes in VASP, 2 runs (2 to 3 atoms): 390 to 432 s each on 16 vCPUs (AMD EPYC).", "RPBE single points on a crystal at several volumes in VASP, 2 runs (2 to 3 atoms): 37 to 76 s each on 16 vCPUs (AMD EPYC).", "BEEF-vdW single points on a crystal at several volumes in VASP, 2 runs (2 to 3 atoms): 399 to 445 s each on 16 vCPUs (AMD EPYC).", "r²SCAN+rVV10 single points on a crystal at several volumes in VASP, 2 runs (2 to 3 atoms): 148 to 214 s each on 16 vCPUs (AMD EPYC).", "a search with the learned potential PET-MAD, 4 runs (72 atoms): 59 to 94 s each on 16 vCPUs (AMD EPYC, Intel Xeon).", "rev-vdW-DF2 relaxation of a slab in VASP, with the learned potential PET-MAD choosing the steps, 6 runs (72 atoms): 291 to 776 s each on 16 vCPUs (AMD EPYC, Intel Xeon).", "rev-vdW-DF2 single point on a slab in VASP, with Bader's charges by critic2, 4 runs (72 atoms): 487 to 701 s each on 16 vCPUs (AMD EPYC, Intel Xeon).", "RPBE, BEEF-vdW and r²SCAN+rVV10 single points on a slab in VASP, 4 runs (72 atoms): 2,862 to 4,318 s each on 16 vCPUs (AMD EPYC, Intel Xeon).", "rev-vdW-DF2 test for spin in VASP, 4 runs (72 atoms): 668 to 1,066 s each on 16 vCPUs (AMD EPYC, Intel Xeon).", "rev-vdW-DF2 relaxation of a molecule, and its single points in four functionals, in VASP, 2 runs (2 to 4 atoms): 132 to 321 s each on 16 vCPUs (AMD EPYC)."]}